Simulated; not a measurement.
{"formula": "YGaIrO6", "space_group": "P-31c", "property": "magnetic ordering temperature, exchange couplings and magnons", "method": {"name": "r²SCAN linear response, with a classical Monte Carlo", "program": "The DFT code and UppASD 6.0.2", "known_error": "On insulators it came within a fifth of the measured ordering temperature for 10 of 16 in our first test, but within a quarter for only 3 of 11 in a second, where it gave 0.5 to 5 times the measured one."}, "notes": ["These values belong to the calculated collinear order, which may well not be the real one, and another order would have others.", "The spins are turned slightly, with all the electrons free to relax, and the energy is mapped on E = −Σ J e·e over pairs of unit vectors, so a positive J favours parallel spins.", "The response is on a k-mesh of 64 points, with 372 empty bands and a smearing of 0.05 eV.", "The model leaves out anisotropy, which can hold a collinear order against a small gain.", "The Curie–Weiss temperature is much rougher than an ordering temperature, and can have the wrong sign where couplings compete.", "A coupling's neighbours are the number of such pairs that an atom of its first site has, on average.", "With the same couplings, quantum spins S would have mean-field and Curie–Weiss temperatures (S + 1)/S times as large as these classical ones.", "The values leave out spin–orbit coupling.", "The remaining notes are on the crystal's structure and ground state.", "The magnetic orders were compared without spin–orbit coupling, which is strong on Ir, and can change which is lowest.", "r²SCAN can choose the wrong magnetic order, or give one to a crystal that really has none."], "caution": "Some of these results are doubtful; see the notes after them.", "values": {"neel_temperature_K": null, "mean_field_temperature_K": null, "curie_weiss_temperature_K": -356, "model_keeps_the_order": false, "magnon_bandwidth_meV": null, "mean_spins_with_what_they_induce_μB": {"Ir": 2.76}, "chief_couplings": [{"pair": "Ir–Ir", "distance_Å": 5.1, "neighbours": 6, "spins": "67% opposed", "J_meV": -13.7}, {"pair": "Ir–Ir", "distance_Å": 5.67, "neighbours": 4, "spins": "half opposed", "J_meV": -1.8}, {"pair": "Ir–Ir", "distance_Å": 5.67, "neighbours": 2, "spins": "parallel", "J_meV": -0.6}, {"pair": "Ir–Ir", "distance_Å": 7.63, "neighbours": 6, "spins": "opposed", "J_meV": -0.5}]}, "structure": {"cell": {"a": 5.103, "c": 9.691}, "sites": [["Y", "2b", 0, 0, 0], ["Ga", "2c", "1/3", "2/3", 0.25], ["Ir", "2d", "2/3", "1/3", 0.25], ["O", "12i", 0.0074, 0.364, 0.6407]], "relaxed_in": "r²SCAN", "starting_structure": "a calculated one from the Alexandria database"}, "ground_state": {"method": "r²SCAN", "program": "dft", "energy_above_hull_meV_per_atom": 34, "magnetic_order": "antiferromagnetic", "kind_of_order_is_decided_in_this_method": false}, "notes_on_the_results": {"notes": ["In this calculation it is an insulator. The moment on O (0.18 μB) counts as induced, and not as a spin.", "All of one atom's couplings add up to: Ir +22.0 meV. In such a sum each counts as positive where it favours this order. The model fades them out between 7 and 14 Å, and each sum is of the faded ones, though the chief couplings are given whole. Pairs that the crystal's symmetry relates have different couplings in this order, which no Heisenberg model on a rigid lattice would give. The couplings are therefore averaged, and then add up to: Ir +28.9 meV. In the model, parallel spins lie 60 meV per spin above this order, with the structure held.", "Cooled in UppASD, the model ends in a spiral or canted state, 5.5 meV per spin below this order. That gain is 27.6% of the cooled state's energy. In that state the Ir–Ir pairs at 5.10 Å that are parallel in this order have a mean cosine of −0.50, and the Ir–Ir pairs at 5.10 Å that are opposed in this order have a mean cosine of −0.50. That is for the averaged couplings. With those that were calculated, a small turn lowers this order's energy markedly, so a canted state or another order may lie lower.", "In a classical Monte Carlo (UppASD) the cooled state orders at 41 K, against 155 K in mean field. Since that state isn't the collinear order that was calculated, neither of its temperatures is given as a value. Couplings from small turns may not hold so far from the calculated order, so they suggest only that turning some spins would lower it. In two directions or three the order has next to no stiffness against a slow twist, since its couplings are weak there, or cancel. The Monte Carlo's figure then rests on what little holds the order together, and on the shape of the sample that was simulated, so it isn't given as a value. Whether and where the real crystal orders would also depend on quantum fluctuations and on the anisotropy, which is left out.", "The remaining notes are on the crystal's structure and ground state.", "The magnetic order is undecided, since the states that were compared may fill their orbitals differently.", "Without a U, the gap in r²SCAN of a compound with moments on an open d shell can be several times too narrow."]}, "run_times": {"this_property": ["r²SCAN single point (36 atoms, 45 k-points, spin-polarised, light settings): 16 s on 16 vCPUs (AMD EPYC).", "r²SCAN single point with exchange couplings (36 atoms, 64 k-points, spin-polarised): 16 min on 16 vCPUs (AMD EPYC).", "UppASD, classical Heisenberg Monte Carlo temperature scan with the model's ground state (4 spins and 220 couplings per cell, supercells of some thousands of spins): 48 s on 16 vCPUs (Intel Xeon).", "Together these used 4.6 vCPU-hours."]}}